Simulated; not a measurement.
{"formula": "EuSe", "space_group": "Fm-3m", "property": "the optical frequencies, with the atoms that move in each", "method": {"name": "lattice dynamics at Γ, starting from the crystal as relaxed in revPBE+D3", "program": "our DFT code", "run_in": "revPBE+D3", "as_run": ["Our DFT code calculated the vibrations at Γ by perturbation theory in revPBE+D3, for the relaxed crystal, in its magnetic order."], "in_general": "The harmonic frequencies at the zone centre of the primitive cell are calculated in the ground state's own method and magnetic order, for a metal or an insulator. They leave out the longitudinal shift, anharmonicity and the rest of the zone, so they can't show that a crystal is stable. Against 15 or more crystals' measurements, r²SCAN's and HSE06's highest frequency was typically 2 or 3% off, more if soft. Our DFT code gives the force constants, or VASP the forces on displaced atoms, from which our own scripts take them. The scripts impose the crystal's symmetry and the acoustic sum rule, and find the modes.", "caveats": ["The ground state's runs didn't search the filling of the open d or f shell, so a state of lower energy, perhaps with a gap, may have been missed."]}, "notes": ["Our DFT code calculated the vibrations at Γ by perturbation theory in revPBE+D3, for the relaxed crystal, in its magnetic order."], "values": {"lowest_optical_vibration_at_Γ_in_cm⁻¹": 151, "highest_vibration_at_Γ_without_the_longitudinal_shift_in_cm⁻¹": 151}, "structure": {"cell": {"a": 5.994}, "sites": [["Eu", "4a", 0, 0, 0], ["Se", "4b", 0.5, 0.5, 0.5]], "relaxed_in": "revPBE+D3", "starting_structure": "a measured one from the Crystallography Open Database"}, "notes_on_the_results": {"notes": ["Optical vibrations at Γ in cm⁻¹: 151 (×3). Its kinetic energy is 66% Se and 34% Eu.", "Each element's frequency in cm⁻¹, if one of its atoms moved in every primitive cell, all in step, with the other atoms held, as a root mean square over sites and directions: Eu 88 and Se 122. The root mean square of all the frequencies at Γ, with the three acoustic ones as zero, is 107 cm⁻¹."]}, "run_times": {"this_calculation": ["Our DFT code, revPBE+D3 DFPT Γ-point phonons with their ground state (2 atoms, 16×16×16 k-mesh, spin-polarised): 42 s on 16 vCPUs (AMD EPYC)."]}}